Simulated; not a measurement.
{"formula": "TiNb3Ga2", "space_group": "Cmmm", "property": "plasma frequency and Fermi velocity", "method": {"name": "r²SCAN", "program": "The DFT code and BoltzTraP2 26.3.1", "known_error": "In our tests on 28 metals, its plasma frequencies missed the measured ones by 13% in the median and were mostly too high, most of all in the magnets Fe and FeSn, at 1.7 and 2.6 times the measured."}, "notes": ["BoltzTraP2 interpolated the bands from 904 irreducible k-points. The sums over the Fermi surface are at 300 K, without spin–orbit coupling. The plasma frequency is Drude's, unscreened. All electrons are taken to have one mean free path λ, which isn't calculated. Correlations that make electrons heavier are left out."], "values": {"plasma_frequency_eV": 3.64, "rms_fermi_velocity_1e5_m_per_s": 3.66, "resistivity_times_mean_free_path_1e-16_ohm_m2": 14.8, "lowest_plasma_frequency_eV": 3.02, "highest_plasma_frequency_eV": 3.99, "resistivity_times_mean_free_path_along_best_axis_1e-16_ohm_m2": 12.7, "resistivity_times_mean_free_path_along_worst_axis_1e-16_ohm_m2": 18.3}, "structure": {"cell": {"a": 3.759, "b": 13.211, "c": 4.025}, "sites": [["Ti", "2a", 0, 0, 0], ["Nb", "2c", 0.5, 0, 0.5], ["Nb", "4j", 0, 0.17, 0.5], ["Ga", "4i", 0, 0.341, 0]], "relaxed_in": "r²SCAN", "starting_structure": "a calculated one from the Alexandria database"}, "ground_state": {"method": "r²SCAN", "program": "dft", "energy_above_hull_meV_per_atom": 113, "magnetic_order": "none"}, "notes_on_the_results": {"notes": ["The plasma frequency is 3.99 eV along a, 3.84 along b and 3.02 along c, with a root mean square of 3.64. On their own k-mesh, these sums have 0.63 states per eV and atom at the Fermi level.", "The resistivity times λ is 12.7 × 10⁻¹⁶ Ω m² along a, 14.4 along b and 18.3 along c, with a harmonic mean of 14.8."]}, "run_times": {"this_property": ["r²SCAN single point with band energies (6 atoms, 450 k-points, bands at 149 k-points): 17 s on 4 vCPUs (Intel Xeon).", "r²SCAN single point with band energies, 4 runs (6 atoms, 450 k-points): from 5 s (bands at 336 k-points) to 13 s (bands at 904 k-points) on 16 vCPUs, summing to 32 s.", "BoltzTraP2, band interpolation and Boltzmann transport, 3 runs (6 atoms, 6 bands): from 4 s (149 irreducible k-points) to 8 s (904 irreducible k-points) on 4 vCPUs (AMD EPYC), summing to 18 s.", "Together these used 11 vCPU-minutes."]}}